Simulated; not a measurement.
{"formula": "In7Ga2Sn2", "space_group": "C2/m", "property": "Bader charges", "method": {"name": "r²SCAN, with Bader's analysis of the density", "program": "our DFT code", "known_error": "In our tests on over 100 crystals, our DFT code's and VASP's mean charges of an element differed by 0.01 e in the median, and by about 0.3 e at most, in perchlorates, where our DFT code's match a calculation with all the electrons."}, "notes": ["Sites are numbered by element in the order of the structure's list, and are given only where an element's atoms differ by 0.05 e or more.", "A Bader charge is not an oxidation state: in a salt it's usually smaller, and in an alloy it also counts how the atoms share the space.", "Our own script averages the atoms' charges, and gives any maximum of the density on a bond between two like atoms of a non-metal or metalloid to those atoms.", "Electrons between the atoms, as in an electride, count as an atom's unless the density has a maximum there.", "The values leave out spin–orbit coupling.", "The remaining notes are on the crystal's structure and ground state.", "r²SCAN puts grey tin, the reference for Sn, about 0.1 eV per atom too far below white tin, the metal (against the real difference in Mehl et al., arXiv:2010.07168). So a metal's formation energy can be about 0.1 eV too high for each Sn atom, as our fit to measured intermetallics also finds, with a wide scatter. That changes its energy above the hull only where elemental Sn is a competing phase."], "values": {"mean_charges_e": {"In": 0.05, "Ga": -0.11, "Sn": -0.05}, "charges_of_unlike_sites_e": {"In1": -0.03, "In2": 0.07, "In3": 0.05}, "mean_basin_volumes_Å3": {"In": 25.9, "Ga": 21.8, "Sn": 27.5}}, "structure": {"cell": {"a": 7.037, "b": 9.039, "c": 8.983, "beta": 101.61}, "sites": [["In", "2a", 0, 0, 0], ["In", "4i", 0.2148, 0, 0.7302], ["In", "8j", 0.1016, 0.3218, 0.8553], ["Ga", "4i", 0.2128, 0, 0.3851], ["Sn", "4h", 0, 0.2619, 0.5]], "relaxed_in": "r²SCAN", "starting_structure": "a calculated one from the Alexandria database"}, "ground_state": {"method": "r²SCAN", "program": "our DFT code", "energy_above_hull_meV_per_atom": 92, "magnetic_order": "none"}, "run_times": {"this_property": ["Our DFT code, r²SCAN single point with Bader charges (11 atoms, 360 k-points): 17 s on 16 vCPUs (AMD EPYC)."]}}